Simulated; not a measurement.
{"formula": "V3W(PO4)6", "space_group": "P1", "property": "electric field gradients and quadrupole couplings", "method": {"name": "r²SCAN+U (U = 1 eV on V and 3 eV on W)", "program": "dft", "known_error": "In our tests on 74 crystals, none a known magnet or with a U, 83 quadrupole couplings lay typically 10% from the measured ones, but small ones can be far off, and in four salts with nearly degenerate d orbitals Fe's Mössbauer splittings were mostly 1.6 to 3 times too large."}, "notes": ["The gradients are for atoms at rest. Vzz is the tensor's principal value of largest size. A coupling is the size of eQVzz/h, for the isotope's tabulated quadrupole moment Q (Stone, IAEA, INDC(NDS)-0833, 2021). A site's number counts its element's sites in the structure's order.", "Spin–orbit coupling is left out, which can move the gradients at and beside W. In our tests it moved some heavy elements' by next to nothing, and Bi's in Bi₂Se₃ by over half.", "We haven't compared a gradient at W with measurement, so the known error doesn't cover it.", "The gradients are those of the magnetic state, whose order, uneven filling of the orbitals or slight distortion can give a site a gradient or an asymmetry that the structure's symmetry forbids. Where it makes a site's atoms differ, the largest is given. An NQR line leaves out the hyperfine field of that order, which would split it.", "The remaining notes are on the crystal's structure and ground state.", "r²SCAN+U can choose the wrong magnetic order, or give one to a crystal that really has none.", "A U can give moments to a compound with one d electron that really has none, as it does the metal SrVO₃, and VO₂, whose ions really pair.", "With a U, an order of the d orbitals can distort a crystal far more than it really does."], "caution": "Some of these results are doubtful; see the notes after them.", "values": {"sites": {"V1": {"Vzz_1e21_V_per_m2": 8.1, "asymmetry": 0.02, "Vzz_axis": "towards a neighbouring O", "isotope": "51V", "quadrupole_coupling_size_MHz": 10.2, "highest_NQR_line_MHz": 2.18}, "V2": {"Vzz_1e21_V_per_m2": 7.77, "asymmetry": 0.38, "Vzz_axis": "at 15° to its shortest bond (to O)", "isotope": "51V", "quadrupole_coupling_size_MHz": 9.77, "highest_NQR_line_MHz": 2.06}, "V3": {"Vzz_1e21_V_per_m2": 8.53, "asymmetry": 0.16, "Vzz_axis": "at 21° to its shortest bond (to O)", "isotope": "51V", "quadrupole_coupling_size_MHz": 10.7, "highest_NQR_line_MHz": 2.29}, "W": {"Vzz_1e21_V_per_m2": 3.43, "asymmetry": 0.82}, "P1": {"Vzz_1e21_V_per_m2": 3.85, "asymmetry": 0.51}, "P2": {"Vzz_1e21_V_per_m2": 4.42, "asymmetry": 0.08}, "P3": {"Vzz_1e21_V_per_m2": 3.19, "asymmetry": 0.82}, "P4": {"Vzz_1e21_V_per_m2": 3.61, "asymmetry": 0.53}, "P5": {"Vzz_1e21_V_per_m2": 3.67, "asymmetry": 0.44}, "P6": {"Vzz_1e21_V_per_m2": 3.92, "asymmetry": 0.73}, "O1": {"Vzz_1e21_V_per_m2": 9.78, "asymmetry": 0.1, "isotope": "17O", "quadrupole_coupling_size_MHz": 6.06, "highest_NQR_line_MHz": 1.81}, "O2": {"Vzz_1e21_V_per_m2": 9.89, "asymmetry": 0.01, "isotope": "17O", "quadrupole_coupling_size_MHz": 6.12, "highest_NQR_line_MHz": 1.84}, "O3": {"Vzz_1e21_V_per_m2": 10.0, "asymmetry": 0.21, "isotope": "17O", "quadrupole_coupling_size_MHz": 6.2, "highest_NQR_line_MHz": 1.84}, "O4": {"Vzz_1e21_V_per_m2": 9.95, "asymmetry": 0.04, "isotope": "17O", "quadrupole_coupling_size_MHz": 6.16, "highest_NQR_line_MHz": 1.85}, "O5": {"Vzz_1e21_V_per_m2": 10.2, "asymmetry": 0.37, "isotope": "17O", "quadrupole_coupling_size_MHz": 6.32, "highest_NQR_line_MHz": 1.85}, "O6": {"Vzz_1e21_V_per_m2": 9.7, "asymmetry": 0.11, "isotope": "17O", "quadrupole_coupling_size_MHz": 6.0, "highest_NQR_line_MHz": 1.8}, "O7": {"Vzz_1e21_V_per_m2": 10.1, "asymmetry": 0.35, "isotope": "17O", "quadrupole_coupling_size_MHz": 6.25, "highest_NQR_line_MHz": 1.83}, "O8": {"Vzz_1e21_V_per_m2": 9.77, "asymmetry": 0.02, "isotope": "17O", "quadrupole_coupling_size_MHz": 6.05, "highest_NQR_line_MHz": 1.81}, "O9": {"Vzz_1e21_V_per_m2": 9.76, "asymmetry": 0.04, "isotope": "17O", "quadrupole_coupling_size_MHz": 6.04, "highest_NQR_line_MHz": 1.81}, "O10": {"Vzz_1e21_V_per_m2": 10.5, "asymmetry": 0.05, "isotope": "17O", "quadrupole_coupling_size_MHz": 6.51, "highest_NQR_line_MHz": 1.95}, "O11": {"Vzz_1e21_V_per_m2": 9.65, "asymmetry": 0.17, "isotope": "17O", "quadrupole_coupling_size_MHz": 5.97, "highest_NQR_line_MHz": 1.78}, "O12": {"Vzz_1e21_V_per_m2": 9.83, "asymmetry": 0.28, "isotope": "17O", "quadrupole_coupling_size_MHz": 6.09, "highest_NQR_line_MHz": 1.8}, "O13": {"Vzz_1e21_V_per_m2": 9.87, "asymmetry": 0.13, "isotope": "17O", "quadrupole_coupling_size_MHz": 6.11, "highest_NQR_line_MHz": 1.83}, "O14": {"Vzz_1e21_V_per_m2": 9.92, "asymmetry": 0.16, "isotope": "17O", "quadrupole_coupling_size_MHz": 6.14, "highest_NQR_line_MHz": 1.83}, "O15": {"Vzz_1e21_V_per_m2": 9.5, "asymmetry": 0.07, "isotope": "17O", "quadrupole_coupling_size_MHz": 5.88, "highest_NQR_line_MHz": 1.76}, "O16": {"Vzz_1e21_V_per_m2": 10.2, "asymmetry": 0.15, "isotope": "17O", "quadrupole_coupling_size_MHz": 6.32, "highest_NQR_line_MHz": 1.89}, "O17": {"Vzz_1e21_V_per_m2": 10.0, "asymmetry": 0.04, "isotope": "17O", "quadrupole_coupling_size_MHz": 6.22, "highest_NQR_line_MHz": 1.86}, "O18": {"Vzz_1e21_V_per_m2": 10.1, "asymmetry": 0.05, "isotope": "17O", "quadrupole_coupling_size_MHz": 6.28, "highest_NQR_line_MHz": 1.88}, "O19": {"Vzz_1e21_V_per_m2": 10.0, "asymmetry": 0.1, "isotope": "17O", "quadrupole_coupling_size_MHz": 6.2, "highest_NQR_line_MHz": 1.86}, "O20": {"Vzz_1e21_V_per_m2": 9.8, "asymmetry": 0.11, "isotope": "17O", "quadrupole_coupling_size_MHz": 6.06, "highest_NQR_line_MHz": 1.81}, "O21": {"Vzz_1e21_V_per_m2": 9.52, "asymmetry": 0.15, "isotope": "17O", "quadrupole_coupling_size_MHz": 5.9, "highest_NQR_line_MHz": 1.76}, "O22": {"Vzz_1e21_V_per_m2": 10.0, "asymmetry": 0.17, "isotope": "17O", "quadrupole_coupling_size_MHz": 6.2, "highest_NQR_line_MHz": 1.85}, "O23": {"Vzz_1e21_V_per_m2": 10.2, "asymmetry": 0.26, "isotope": "17O", "quadrupole_coupling_size_MHz": 6.33, "highest_NQR_line_MHz": 1.87}, "O24": {"Vzz_1e21_V_per_m2": 10.1, "asymmetry": 0.23, "isotope": "17O", "quadrupole_coupling_size_MHz": 6.24, "highest_NQR_line_MHz": 1.85}}}, "structure": {"cell": {"a": 8.383, "b": 8.405, "c": 8.706, "alpha": 90.58, "beta": 118.34, "gamma": 119.71}, "sites": [["V", "1a", 0, 0, 0], ["V", "1a", 0.0002, 0.4972, 0.5109], ["V", "1a", 0.5724, 0.28, 0.8621], ["W", "1a", 0.567, 0.7779, 0.3551], ["P", "1a", 0.0553, 0.3837, 0.1762], ["P", "1a", 0.0745, 0.1786, 0.691], ["P", "1a", 0.5014, 0.8866, 0.6927], ["P", "1a", 0.5037, 0.1099, 0.1779], ["P", "1a", 0.7863, 0.6042, 0.6864], ["P", "1a", 0.7931, 0.669, 0.1845], ["O", "1a", 0.0403, 0.1968, 0.1594], ["O", "1a", 0.0422, 0.1622, 0.8493], ["O", "1a", 0.0665, 0.4393, 0.35], ["O", "1a", 0.105, 0.3639, 0.6552], ["O", "1a", 0.26, 0.1659, 0.7202], ["O", "1a", 0.2818, 0.5495, 0.2097], ["O", "1a", 0.2929, 0.7285, 0.6717], ["O", "1a", 0.296, 0.0961, 0.1346], ["O", "1a", 0.4697, 0.9144, 0.2101], ["O", "1a", 0.4931, 0.8403, 0.5139], ["O", "1a", 0.5308, 0.0825, 0.7154], ["O", "1a", 0.534, 0.1202, 0.02], ["O", "1a", 0.6167, 0.446, 0.7135], ["O", "1a", 0.6269, 0.4756, 0.0274], ["O", "1a", 0.6432, 0.7212, 0.2014], ["O", "1a", 0.6523, 0.634, 0.5023], ["O", "1a", 0.6971, 0.8971, 0.8531], ["O", "1a", 0.699, 0.2684, 0.3568], ["O", "1a", 0.8569, 0.0033, 0.5124], ["O", "1a", 0.8855, 0.3908, 0.0074], ["O", "1a", 0.917, 0.5434, 0.6575], ["O", "1a", 0.9239, 0.6537, 0.369], ["O", "1a", 0.941, 0.8303, 0.1441], ["O", "1a", 0.948, 0.7963, 0.8371]], "relaxed_in": "r²SCAN+U (U = 1 eV on V and 3 eV on W)", "starting_structure": "a calculated one from the Materials Project"}, "ground_state": {"method": "r²SCAN+U", "program": "dft", "energy_above_hull_meV_per_atom": 1, "magnetic_order": "ferromagnetic", "kind_of_order_is_decided_in_this_method": false}, "notes_on_the_results": {"notes": ["By Löwdin's projections, V1's d orbitals hold 3.02 electrons, and dxy + dx²−y² − (dxz + dyz)/2 − dz² is +0.62, with z along the axis of Vzz; V2's d orbitals hold 3.03 electrons, and dxy + dx²−y² − (dxz + dyz)/2 − dz² is +0.60, with z along the axis of Vzz; V3's d orbitals hold 3.01 electrons, and dxy + dx²−y² − (dxz + dyz)/2 − dz² is +0.61, with z along the axis of Vzz. These counts move charge from anions to cations, so they compare only between sites with like neighbours, and to about 0.03 electron. A positive imbalance makes Vzz more positive, but uneven p orbitals, which aren't counted, often outweigh it.", "Where the asymmetry is near 1, Vzz's sign and axis say little.", "The remaining notes are on the crystal's structure and ground state.", "The crystal's relaxation began in space group R3 with 34 atoms in the primitive cell, and didn't keep that symmetry.", "The electrons with a U may settle in several states, and this is the lowest that a search found in this cell."]}, "run_times": {"this_property": ["r²SCAN+U single point with electric field gradients (68 atoms, 64 k-points, spin-polarised): 12 min on 16 vCPUs (AMD EPYC).", "r²SCAN+U single point (68 atoms, 64 k-points, spin-polarised): 15 min on 16 vCPUs (AMD EPYC).", "Together these used 7.3 vCPU-hours."]}}